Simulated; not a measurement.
{"formula": "ScZr2N2", "space_group": "Immm", "property": "Bader charges", "method": {"name": "r²SCAN, with Bader's analysis of the density", "program": "our DFT code", "known_error": "In our tests on over 100 crystals, our DFT code's and VASP's mean charges of an element differed by 0.01 e in the median, and by about 0.3 e at most, in perchlorates, where our DFT code's match a calculation with all the electrons."}, "notes": ["A Bader charge is not an oxidation state: in a salt it's usually smaller, and in an alloy it also counts how the atoms share the space.", "Our own script averages the atoms' charges, and gives any maximum of the density on a bond between two like atoms of a non-metal or metalloid to those atoms.", "Electrons between the atoms, as in an electride, count as an atom's unless the density has a maximum there."], "structure": {"cell": {"a": 3.275, "b": 4.529, "c": 9.784}, "sites": [["Sc", "2a", 0, 0, 0], ["Zr", "4i", 0, 0, 0.319], ["N", "4j", 0.5, 0, 0.1635]], "relaxed_in": "r²SCAN", "starting_structure": "a calculated one from the Alexandria database"}, "values": {"mean_charges_e": {"Sc": 1.53, "Zr": 1.24, "N": -2.01}, "mean_basin_volumes_Å3": {"Sc": 11.2, "Zr": 17.2, "N": 13.4}}, "ground_state": {"method": "r²SCAN", "program": "our DFT code", "energy_above_hull_meV_per_atom": 107, "magnetic_order": "none"}, "run_times": {"this_property": ["Our DFT code, r²SCAN single point with Bader charges (5 atoms, 1,125 k-points): 15 s on 4 vCPUs (AMD EPYC)."]}}